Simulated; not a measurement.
{"material": "amorphous SiO₂/largely crystalline HfO₂ with an oxide layer of 75% Lu and 25% W", "family": "dipole layers between amorphous silica and largely crystalline hafnia", "design": {"dopant": "W", "codopant": "Lu", "share": 75}, "added_cations_1e14_per_cm2": {"Lu": 5.44, "W": 1.81}, "method": "Learned potentials made this structure. NEP89 quenched the two films, and PET-MAD relaxed them, and then, with every mass set to 25 u, melted the middle of the stack at 5000 K, held it at 3200 K for 4.5 ps, cooled it to 1400 K in 9 ps and then to 100 K, and relaxed it. r²SCAN at 500 eV (PAW, Γ point, dipole correction) then relaxed it for up to 12 steps, towards 0.12 eV/Å. Atoms tagged 0 stayed where the potentials put them, and those tagged 2 moved as one body. The undoped stacks' and crystalline oxides' values were calculated beforehand in the DFT code, with the same PAW files. A threshold shift is the vacuum step of a blank, which is the same stack with a layer of HfO₂, less this stack's.", "check_against_measurements": "This method missed its check: for six elements, differences between mean shifts were 0.32 V off, where 0.25 was allowed and predicting no change gives 0.44. That supports a large change's direction, and not its size. The other quantities are unchecked. No measured shift was compared for Lu. No measured shift was compared for W.", "limits": "There is no silicon channel, gate metal or fixed charge, and the layer was put at the interface by hand. The potentials have no explicit long-range electrostatics. PET-MAD's energies favour large dipoles more than r²SCAN's do, so it probably exaggerates differences between layers. The slab's free faces can set its gap. The melt's height is fixed by an assumed volume for each oxide, which the added thickness mostly repeats.", "note": "This is one small glass. Its step scatters from glass to glass by 0.6 to 1.2 V, depending on the layer, so only the mean of many is a prediction. A state's shares are as the DFT code divides it among the atoms, and another division would give other shares.", "zero_of_the_shifts": "The blank only adds HfO₂ to HfO₂, which should shift nothing, yet its vacuum step lies 0.26 ± 0.05 V from that of the stack with no layer, for an unknown cause. So the zero of these shifts is unsure by about that much, and those from the blank were mostly more negative than the measured ones. This layer's mean shift is negative from the blank and positive from the stack with no layer, so the calculation doesn't show which way it moves a threshold.", "threshold_shift_of_all_cells_V": {"mean": -0.104, "standard_error": 0.07, "cells": 127, "mean_from_the_stack_with_no_layer": 0.164}, "r2SCAN": {"vacuum_step_hafnia_less_silica_eV": -2.598, "slab_gap_eV": 3.234, "highest_filled_state_shares": {"Si": 0.01, "O": 0.87, "Hf": 0.01, "Lu": 0.11, "W": 0.0}, "lowest_empty_state_shares": {"Si": 0.01, "O": 0.37, "Hf": 0.06, "Lu": 0.03, "W": 0.53}, "threshold_shift_V": 1.089, "largest_force_left_eV_per_angstrom": 0.097, "dopants": {"Lu": {"effective_coordination_number": 4.94, "oxygen_bond_angstrom": 2.171, "share_of_its_oxygens_on_Si": 0.45, "share_of_its_oxygens_on_Hf": 0.45}, "W": {"effective_coordination_number": 4.23, "oxygen_bond_angstrom": 1.811, "share_of_its_oxygens_on_Si": 0.11, "share_of_its_oxygens_on_Hf": 0.56}}, "Si_O_Si_bridges": 43, "oxygens_on_one_Si": 10, "O_O_bonds": 0}, "structure_from_the_learned_potentials": {"cell_angstrom": [10.5, 10.5, 30.0], "elements": "Si O O O O O O Si O Si O O Si O Si Si O O O O O O O Si O Si Si Si O Si O O Si O Si O O O Si Si O O O O O O Si Si O O O O O O Si Si O O O O O Si Si O O O O Si O Si O Si O Hf Hf O Hf Hf Hf O O Hf Hf O O Hf Hf O Hf O O O O O O O Hf O Hf Hf O O O Hf O O O O O O Hf O O Hf O O O Hf O O O Hf O O O Hf O Hf O O O O O O O Hf Hf O Hf Hf O O O O O O Lu Lu Lu Lu O Lu O O O O O O O O O Lu O O O W W", "tags": "00010101010100010110011010101001110000010110100111100011001011001011111012222121222122121121212221111221221122111111122222211221112121211221211111111111111111111111111", "positions_angstrom": [[4.192, 7.309, 6.478], [10.113, 2.678, 7.154], [5.676, 0.878, 5.356], [3.789, 3.258, 10.189], [7.445, 2.252, 6.861], [4.486, 4.696, 12.236], [2.158, 2.069, 6.632], [3.486, 8.468, 11.45], [2.629, 6.923, 6.25], [1.352, 1.995, 12.729], [1.363, 6.406, 8.578], [2.421, 5.458, 10.881], [7.486, 5.762, 8.812], [6.693, 7.176, 8.699], [5.198, 10.013, 6.175], [8.408, 0.294, 10.038], [8.448, 8.192, 6.611], [7.93, 5.47, 10.348], [8.41, 7.665, 11.734], [10.499, 6.681, 6.21], [5.989, 3.708, 5.488], [2.915, 1.717, 13.233], [2.224, 8.044, 10.481], [3.377, 1.341, 7.428], [0.369, 0.916, 13.312], [1.363, 6.176, 6.95], [3.21, 9.875, 16.001], [5.959, 2.256, 6.238], [3.437, 10.03, 11.878], [1.162, 3.162, 7.314], [6.44, 9.789, 7.196], [9.294, 5.228, 12.558], [1.506, 6.622, 10.156], [9.46, 10.095, 11.099], [8.837, 1.728, 7.458], [5.156, 6.067, 6.118], [8.263, 9.516, 9.014], [6.666, 4.734, 7.858], [5.213, 7.354, 9.316], [10.428, 4.81, 13.649], [4.788, 8.552, 5.572], [5.473, 0.817, 13.021], [4.824, 5.801, 9.8], [4.737, 2.256, 7.338], [7.185, 0.765, 11.012], [1.644, 3.34, 8.869], [6.424, 5.077, 6.264], [7.054, 0.846, 12.651], [7.862, 9.942, 13.15], [10.44, 1.945, 15.722], [0.809, 3.522, 13.135], [8.926, 6.031, 8.129], [8.643, 1.626, 9.066], [3.774, 10.405, 6.844], [3.902, 0.428, 13.147], [9.032, 6.217, 11.311], [4.245, 7.67, 8.075], [7.83, 5.786, 5.763], [4.88, 8.33, 10.548], [1.404, 4.589, 6.627], [1.036, 5.971, 13.871], [9.009, 9.069, 12.297], [8.938, 6.659, 6.618], [8.978, 0.225, 6.846], [9.53, 4.66, 15.023], [2.813, 1.052, 8.925], [10.496, 6.541, 10.705], [2.465, 2.367, 9.858], [1.533, 1.995, 11.104], [3.964, 4.785, 10.741], [0.118, 6.724, 16.77], [8.029, 9.513, 7.404], [0.624, 3.835, 17.294], [9.577, 1.624, 24.218], [4.329, 9.457, 23.117], [0.83, 8.018, 24.641], [6.078, 1.622, 24.218], [2.484, 0.508, 20.504], [9.577, 6.873, 24.217], [4.547, 7.053, 20.434], [2.579, 8.34, 22.824], [7.826, 9.46, 23.12], [2.578, 6.87, 24.214], [4.352, 4.475, 20.971], [0.824, 5.577, 24.583], [0.828, 4.206, 23.115], [7.829, 3.224, 19.161], [7.823, 5.58, 24.59], [4.038, 8.572, 18.975], [10.364, 9.334, 16.218], [7.829, 2.772, 24.644], [7.628, 7.03, 20.592], [6.078, 3.092, 22.828], [1.052, 1.931, 20.611], [7.829, 8.021, 24.644], [4.327, 8.018, 24.643], [7.826, 4.21, 23.118], [4.233, 6.037, 15.253], [9.431, 5.96, 20.601], [6.099, 0.534, 20.475], [6.314, 9.604, 18.923], [2.578, 3.09, 22.823], [4.326, 2.769, 24.642], [6.072, 5.767, 20.594], [7.823, 0.33, 24.592], [9.566, 0.371, 22.633], [2.378, 8.518, 16.241], [6.072, 4.519, 19.044], [0.83, 2.768, 24.642], [2.573, 0.366, 22.632], [2.767, 5.946, 20.513], [8.059, 3.628, 17.196], [2.692, 4.584, 19.116], [0.813, 3.486, 19.258], [4.456, 9.797, 17.068], [4.615, 3.968, 17.074], [2.372, 7.393, 19.204], [0.828, 9.456, 23.116], [9.576, 8.344, 22.829], [6.073, 0.369, 22.632], [0.824, 0.327, 24.585], [4.328, 4.207, 23.115], [2.574, 5.616, 22.631], [7.724, 1.719, 20.628], [4.247, 1.724, 20.374], [6.078, 6.87, 24.217], [6.072, 5.619, 22.631], [4.303, 3.299, 19.08], [9.487, 9.982, 18.878], [9.428, 4.858, 18.939], [4.328, 0.327, 24.588], [6.108, 1.884, 18.633], [6.079, 8.343, 22.829], [0.794, 9.89, 21.036], [9.565, 5.62, 22.632], [9.651, 0.675, 20.493], [8.159, 8.505, 19.251], [9.577, 3.094, 22.829], [2.578, 1.621, 24.215], [9.012, 5.585, 16.984], [4.327, 5.576, 24.587], [8.063, 7.176, 17.778], [7.841, 4.458, 20.969], [0.802, 4.899, 20.872], [3.813, 10.034, 14.51], [10.029, 7.571, 19.7], [0.745, 7.792, 15.046], [6.279, 0.373, 17.17], [3.156, 5.645, 13.452], [8.428, 2.782, 15.305], [7.858, 9.739, 21.007], [0.718, 8.593, 18.074], [9.637, 2.268, 19.134], [7.819, 0.79, 15.925], [2.326, 0.735, 16.205], [4.302, 9.686, 20.815], [3.433, 7.543, 12.753], [10.071, 8.748, 13.473], [4.944, 6.972, 17.796], [6.884, 5.581, 16.028], [2.446, 3.439, 15.344], [9.583, 0.056, 14.769], [2.404, 2.314, 18.259], [2.475, 9.895, 18.853], [7.795, 2.036, 13.42], [5.223, 5.618, 16.637], [1.564, 2.457, 16.437]]}, "structure_after_r2SCAN": {"cell_angstrom": [10.5, 10.5, 30.0], "elements": "Si O O O O O O Si O Si O O Si O Si Si O O O O O O O Si O Si Si Si O Si O O Si O Si O O O Si Si O O O O O O Si Si O O O O O O Si Si O O O O O Si Si O O O O Si O Si O Si O Hf Hf O Hf Hf Hf O O Hf Hf O O Hf Hf O Hf O O O O O O O Hf O Hf Hf O O O Hf O O O O O O Hf O O Hf O O O Hf O O O Hf O O O Hf O Hf O O O O O O O Hf Hf O Hf Hf O O O O O O Lu Lu Lu Lu O Lu O O O O O O O O O Lu O O O W W", "tags": "00010101010100010110011010101001110000010110100111100011001011001011111012222121222122121121212221111221221122111111122222211221112121211221211111111111111111111111111", "positions_angstrom": [[4.192, 7.309, 6.478], [10.113, 2.678, 7.154], [5.676, 0.878, 5.356], [3.8, 3.261, 10.189], [7.445, 2.252, 6.861], [4.524, 4.73, 12.212], [2.158, 2.069, 6.632], [3.493, 8.471, 11.488], [2.629, 6.923, 6.25], [1.436, 2.06, 12.707], [1.363, 6.406, 8.578], [2.434, 5.466, 10.872], [7.486, 5.762, 8.812], [6.693, 7.176, 8.699], [5.198, 10.013, 6.175], [8.427, 0.296, 10.022], [8.448, 8.192, 6.611], [7.936, 5.468, 10.347], [8.408, 7.662, 11.738], [10.499, 6.681, 6.21], [5.989, 3.708, 5.488], [3.016, 1.817, 13.172], [2.234, 8.056, 10.512], [3.377, 1.341, 7.428], [0.509, 0.948, 13.316], [1.363, 6.176, 6.95], [3.344, 10.073, 15.975], [5.959, 2.256, 6.238], [3.49, 10.056, 11.877], [1.162, 3.162, 7.314], [6.44, 9.789, 7.196], [9.347, 5.219, 12.508], [1.519, 6.637, 10.153], [9.477, 10.1, 11.088], [8.837, 1.728, 7.458], [5.156, 6.067, 6.118], [8.263, 9.516, 9.014], [6.666, 4.734, 7.858], [5.213, 7.354, 9.316], [10.517, 4.904, 13.585], [4.788, 8.552, 5.572], [5.547, 0.921, 12.989], [4.827, 5.793, 9.771], [4.737, 2.256, 7.338], [7.222, 0.796, 11.002], [1.644, 3.34, 8.869], [6.424, 5.077, 6.264], [7.128, 0.886, 12.63], [7.874, 9.955, 13.133], [10.605, 2.116, 15.68], [0.884, 3.582, 13.134], [8.926, 6.031, 8.129], [8.643, 1.626, 9.066], [3.774, 10.405, 6.844], [3.982, 0.513, 13.087], [9.045, 6.226, 11.282], [4.245, 7.67, 8.075], [7.83, 5.786, 5.763], [4.879, 8.286, 10.588], [1.404, 4.589, 6.627], [1.108, 6.075, 13.783], [9.016, 9.067, 12.274], [8.938, 6.659, 6.618], [8.978, 0.225, 6.846], [9.653, 4.81, 14.981], [2.813, 1.052, 8.925], [10.503, 6.585, 10.693], [2.48, 2.375, 9.843], [1.543, 2.023, 11.09], [3.971, 4.794, 10.722], [0.297, 6.919, 16.632], [8.029, 9.513, 7.404], [0.802, 4.063, 17.215], [9.746, 2.059, 24.134], [4.498, 9.892, 23.033], [0.999, 8.453, 24.557], [6.246, 2.057, 24.134], [2.65, 0.878, 20.389], [9.746, 7.308, 24.133], [4.694, 7.412, 20.373], [2.748, 8.776, 22.74], [7.995, 9.895, 23.036], [2.747, 7.305, 24.13], [4.524, 4.849, 20.893], [0.993, 6.012, 24.499], [0.997, 4.642, 23.031], [7.986, 3.566, 19.09], [7.992, 6.015, 24.506], [4.183, 8.884, 18.908], [10.548, 9.51, 16.085], [7.998, 3.207, 24.56], [7.783, 7.397, 20.461], [6.247, 3.528, 22.744], [1.208, 2.293, 20.56], [7.998, 8.456, 24.56], [4.496, 8.453, 24.559], [7.995, 4.645, 23.034], [4.392, 6.257, 15.2], [9.588, 6.309, 20.492], [6.264, 0.891, 20.386], [6.491, 9.952, 18.841], [2.747, 3.525, 22.739], [4.494, 3.204, 24.558], [6.231, 6.142, 20.498], [7.992, 0.766, 24.508], [9.735, 0.806, 22.549], [2.524, 8.724, 16.259], [6.236, 4.872, 18.959], [0.999, 3.204, 24.558], [2.742, 0.801, 22.548], [2.92, 6.277, 20.42], [8.194, 3.877, 17.124], [2.852, 4.899, 19.037], [0.982, 3.804, 19.189], [4.603, 10.007, 17.023], [4.795, 4.218, 17.013], [2.528, 7.699, 19.117], [0.997, 9.892, 23.032], [9.745, 8.78, 22.745], [6.242, 0.805, 22.548], [0.993, 0.763, 24.501], [4.496, 4.643, 23.031], [2.743, 6.051, 22.547], [7.875, 2.088, 20.557], [4.416, 2.087, 20.336], [6.247, 7.305, 24.133], [6.241, 6.054, 22.547], [4.468, 3.628, 19.02], [9.695, 10.32, 18.791], [9.581, 5.18, 18.84], [4.497, 0.762, 24.504], [6.249, 2.214, 18.593], [6.248, 8.778, 22.745], [0.972, 10.266, 20.967], [9.734, 6.055, 22.548], [9.813, 1.015, 20.401], [8.334, 8.861, 19.133], [9.746, 3.529, 22.745], [2.747, 2.056, 24.131], [9.162, 5.867, 16.87], [4.496, 6.011, 24.503], [8.306, 7.532, 17.676], [7.996, 4.844, 20.892], [0.962, 5.256, 20.792], [3.911, 10.157, 14.475], [10.204, 7.912, 19.628], [0.974, 7.968, 14.903], [6.351, 0.711, 17.096], [3.228, 5.619, 13.496], [8.58, 2.937, 15.276], [8.046, 10.118, 20.918], [0.876, 8.866, 17.955], [9.795, 2.606, 19.077], [7.993, 0.971, 15.976], [2.514, 0.961, 16.19], [4.469, 10.059, 20.735], [3.379, 7.592, 12.828], [10.1, 8.797, 13.435], [5.095, 7.238, 17.758], [7.053, 5.9, 15.993], [2.597, 3.646, 15.26], [9.635, 0.16, 14.681], [2.564, 2.57, 18.243], [2.626, 10.199, 18.787], [7.932, 2.022, 13.429], [5.388, 5.889, 16.593], [1.712, 2.671, 16.377]]}, "run_times": ["melt and quench of 2 cells with the learned potential PET-MAD, 64 runs (167 atoms): 3,317 to 6,830 s each on 4 vCPUs (AMD EPYC).", "r²SCAN relaxation, 128 runs (167 atoms): 148 to 882 s each on 16 vCPUs (AMD EPYC, Intel Xeon).", "HSE06 single point, 4 runs (167 atoms): 535 to 853 s each on 16 vCPUs (AMD EPYC, Intel Xeon)."]}